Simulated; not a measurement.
{"formula": "CaAu8Al4", "space_group": "I4/mmm", "property": "plasma frequency and Fermi velocity", "method": {"name": "r²SCAN", "program": "The DFT code and BoltzTraP2 26.3.1", "known_error": "In our tests on 28 metals, its plasma frequencies missed the measured ones by 13% in the median and were mostly too high, most of all in the magnets Fe and FeSn, at 1.7 and 2.6 times the measured."}, "notes": ["BoltzTraP2 interpolated the bands from 1503 irreducible k-points. The sums over the Fermi surface are at 300 K, without spin–orbit coupling. The plasma frequency is Drude's, unscreened. All electrons are taken to have one mean free path λ, which isn't calculated. Correlations that make electrons heavier are left out."], "values": {"plasma_frequency_eV": 5.42, "rms_fermi_velocity_1e5_m_per_s": 8.33, "resistivity_times_mean_free_path_1e-16_ohm_m2": 14.5, "lowest_plasma_frequency_eV": 5.35, "highest_plasma_frequency_eV": 5.57, "resistivity_times_mean_free_path_along_best_axis_1e-16_ohm_m2": 13.6, "resistivity_times_mean_free_path_along_worst_axis_1e-16_ohm_m2": 15.1}, "structure": {"cell": {"a": 9.081, "c": 5.579}, "sites": [["Ca", "2a", 0, 0, 0], ["Au", "8i", 0.3239, 0, 0], ["Au", "8j", 0.2777, 0.5, 0], ["Al", "8f", 0.25, 0.25, 0.25]], "relaxed_in": "r²SCAN", "starting_structure": "a calculated one from the Open Quantum Materials Database"}, "ground_state": {"method": "r²SCAN", "program": "dft", "energy_above_hull_meV_per_atom": 15, "magnetic_order": "none"}, "notes_on_the_results": {"notes": ["The plasma frequency is 5.35 eV in the ab plane and 5.57 along c, with a root mean square of 5.42. On their own k-mesh, these sums have 0.29 states per eV and atom at the Fermi level.", "The resistivity times λ is 15.1 × 10⁻¹⁶ Ω m² in the ab plane and 13.6 along c, with a harmonic mean of 14.5."]}, "run_times": {"this_property": ["r²SCAN single point with band energies (13 atoms, 180 k-points, bands at 42 k-points): 21 s on 4 vCPUs (AMD EPYC).", "r²SCAN single point with band energies, 9 runs (13 atoms, 180 k-points): from 11 s (bands at 120 k-points) to 32 s (bands at 751 k-points) on 16 vCPUs (AMD EPYC), summing to 3.5 min.", "BoltzTraP2, band interpolation and Boltzmann transport, 5 runs (13 atoms, 9 bands): from 9 s (42 irreducible k-points) to 28 s (1,503 irreducible k-points) on 4 vCPUs (AMD EPYC), summing to 80 s.", "Together these used 64 vCPU-minutes."]}}